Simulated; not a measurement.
{"formula": "AuSi", "space_group": "Cmcm", "property": "Mössbauer parameters", "of": {"nucleus": "197Au"}, "method": {"name": "r²SCAN", "program": "dft", "known_error": "Those of linear gold(I) were 11 to 38% too small, and those of square-planar gold(III) up to 1.9 mm/s off, most of all where the measured one is near zero."}, "notes": ["Spin–orbit coupling is left out, which can move the gradients at and beside Au. In our tests it moved some heavy elements' by next to nothing, and Bi's in Bi₂Se₃ by over half.", "The line was fitted to shifts from −1.47 to +2.45 mm/s, so one outside that range may be further off."], "structure": {"cell": {"a": 8.036, "b": 9.312, "c": 4.705}, "sites": [["Au", "8g", 0.2146, 0.1708, 0.25], ["Si", "8g", 0.1484, 0.9133, 0.25]], "relaxed_in": "r²SCAN", "starting_structure": "a calculated one from the Open Quantum Materials Database"}, "values": {"sites": {"Au": {"isomer_shift_mm_per_s": null, "quadrupole_splitting_mm_per_s": 5.5, "Vzz_1e21_V_per_m2": 51.0, "asymmetry": 0.32, "Vzz_axis": "at 85° to its shortest bond (to Si)"}}}, "ground_state": {"method": "r²SCAN", "program": "dft", "energy_above_hull_meV_per_atom": 1, "magnetic_order": "none"}, "notes_on_the_results": {"notes": ["The parameters are for atoms at rest. Velocities are for the γ ray of 77.3 keV. The splitting has the sign of eQVzz, for the ground level's tabulated quadrupole moment Q of +547 mb (Stone, IAEA, INDC(NDS)-0833, 2021).", "At Au the isomer shift comes out as +3.69 mm/s.", "By Löwdin's projections in the DFT code, Au's d orbitals hold 9.58 electrons, and dxy + dx²−y² − (dxz + dyz)/2 − dz² is −0.23, with z along the axis of Vzz. These counts move charge from anions to cations, so they compare only between sites with like neighbours, and to about 0.03 electron. A positive imbalance makes Vzz more positive, but uneven p orbitals, which aren't counted, often outweigh it.", "The isomer shift is against a source in Pt, from the density at the nucleus by a straight line that is fitted to the measured shifts of 12 sites. It misses those by nearly a fifth of their range, so the shift isn't given as a value."]}, "run_times": {"this_property": ["r²SCAN single point with electric field gradients (8 atoms, 2,200 k-points): 1.8 min on 4 vCPUs (Intel Xeon).", "r²SCAN single point with electric field gradients on a coarser k-mesh as a check (8 atoms, 1,134 k-points): 59 s on 4 vCPUs (Intel Xeon).", "r²SCAN single point (8 atoms, 512 k-points): 16 s on 4 vCPUs (AMD EPYC).", "Together these used 12 vCPU-minutes."]}}